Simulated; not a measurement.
{"formula": "Cu2SO4", "space_group": "Fddd", "property": "lattice thermal conductivity", "of": {"temperature_K": 300}, "method": {"name": "the phonons' Boltzmann equation with three-phonon, four-phonon and isotope scattering, and wave-like tunnelling between branches, on forces from r²SCAN+rVV10", "program": "The DFT code, phono3py 4.13 and FourPhonon 1.3, with our own scripts for the force constants", "known_error": "In our tests near 300 K, some in PBEsol, crystals that were too anharmonic for this method or had imaginary modes came out at 0.3 to 4 times the measured value."}, "notes": ["The crystal is taken as perfectly ordered, and any mixing of its elements on one kind of site, as in a solid solution, would usually lower the conductivity, and greatly if their masses differ widely.", "Wavevectors q are in the reciprocal axes of the conventional cell.", "The remaining notes are on the crystal's structure and ground state.", "r²SCAN binds monovalent Cu in oxides too weakly against divalent Cu and the metal, by about 0.1 eV for each Cu atom in our test against measurement. So it makes Cu₂O unstable against CuO and Cu, though the real one is stable.", "r²SCAN+rVV10 puts Cu's and Ag's filled d levels too high, so such a compound's gap is typically 0.8 to 1.5 eV too narrow, and can close."], "caution": "Some of these results are doubtful; see the notes after them.", "structure": {"origin_choice": 2, "cell": {"a": 4.298, "b": 10.918, "c": 14.479}, "sites": [["Cu", "16g", 0.125, 0.125, 0.4303], ["S", "8a", 0.125, 0.125, 0.125], ["O", "32h", 0.0709, 0.2971, 0.4355]], "relaxed_in": "r²SCAN+rVV10", "starting_structure": "a calculated one from the Materials Project"}, "values": {"conductivity_W_per_m_K": null}, "ground_state": {"method": "r²SCAN+rVV10", "program": "dft", "energy_above_hull_meV_per_atom": 86, "magnetic_order": "none"}, "notes_on_the_results": {"notes": ["The conductivity isn't settled, since the calculation gives its phonons a mean width of 10.8% of their frequencies, which is too wide for the method, whose limit is 8%. That width may be the method's error, since the crystal has stiff bonds, with phonons up to 1181 cm⁻¹, and where such bonds swing, as in a molecular ion, this method can overstate four-phonon scattering. Without four-phonon scattering, whose calculated rates are unsure once they are so high, the mean width would be 2.8%. The fitted force constants give no imaginary phonon.", "The solution itself came to 1.63 W/(m K), as a mean over directions. That and the figures below may be far off, and count as no values. In our tests, crystals that were too anharmonic mostly came out at 0.4 to 0.9 times their measured conductivities, but CuI at 4 times. The force constants were fitted to the forces in 100 randomly displaced supercells, with Born charges found by perturbation theory with r²SCAN.", "By direction, the solution came to 1.00 W/(m K) along a, 3.18 along b and 0.70 along c.", "The heat capacity is 2.40 MJ/(m³ K). In displacements as large as classical thermal motion's, the cubic forces are 16% of the harmonic ones. The strongest bonds set that figure, which says little of a loosely held atom. Over all the modes, most of which carry little heat, the phonons' widths are on average 10.8% of their frequencies, and would be 2.8% without four-phonon scattering. Four-phonon collisions make 36% of the scattering of those that carry the heat.", "Half of the heat is carried by phonons below 139 cm⁻¹, and nine tenths below 351, in a spectrum that reaches 1181 and whose widest gap runs from 657 to 975. Half is carried by free paths of over 2.2 nm, in modes that hold 4.0% of the heat capacity. Half is carried by phonons that are faster than 2.6 km/s, and half by those that live longer than 0.68 ps. These medians follow whichever modes still carry the heat, so more scattering can raise them. Those figures are of the mean over directions. In the worst one, half of the heat is carried by modes that hold 0.30% of the heat capacity, and the carriers' velocities have a median component that way of 1.5 km/s, and their lifetimes a median of 3.8 ps. In the best, those are 3.1%, 3.2 km/s and 0.58 ps.", "By frequency, in steps of 50 cm⁻¹ from zero, the shares of the heat are 26, 18, 8, 15, 7, 10, 7 and 5%, with 5% above 400. By branch, counted from the lowest at each wavevector, the first 6 carry 11, 13, 9, 5, 4 and 2%, and the other 36 together 57%.", "These are the 8 modes with the largest shares of the heat on this mesh of 660 wavevectors, each with its number of equivalent wavevectors, its frequency, speed and lifetime, and their joint share: branch 4 at q = (0, 1/5, 1/3), ×4, 61 cm⁻¹, 7.0 km/s, 2.8 ps, 2.7%; branch 3 at q = (1/11, 1/5, 0), ×4, 58 cm⁻¹, 7.4 km/s, 2.0 ps, 2.1%; branch 3 at q = (0, 1/5, 0), ×2, 57 cm⁻¹, 9.0 km/s, 2.3 ps, 1.8%; branch 3 at q = (0, 0, 1/3), ×2, 29 cm⁻¹, 3.6 km/s, 8.3 ps, 1.4%; branch 1 at q = (0, 1/5, 0), ×2, 11 cm⁻¹, 1.9 km/s, 42 ps, 1.4%; branch 3 at q = (1/11, 0, 0), ×2, 24 cm⁻¹, 3.3 km/s, 9.7 ps, 1.2%; branch 2 at q = (1/11, 0, 0), ×2, 13 cm⁻¹, 1.9 km/s, 26 ps, 1.1%; branch 2 at q = (1/11, 1/5, 0), ×4, 22 cm⁻¹, 2.3 km/s, 11 ps, 1.1%. The modes nearest Γ also stand for the longer waves that the mesh misses, so their shares, and those of the lowest frequencies, depend on the mesh. The four-phonon rates are sampled at random, so the lifetime and share of a mode that is scattered mostly that way can be far off.", "It would be 72% higher without four-phonon scattering, the same with one isotope of each element, and 1% lower by relaxation times, which treat every collision as resisting the flow. Tunnelling between modes gives 26% of it, or 0.43 W/(m K), which is left out of the shares of the heat above. Our own correction for the longest sound waves, which phono3py's mesh samples poorly, gives 6% of the conductivity. In grains of 100 nm, whose walls scatter every phonon, it is 1.54 W/(m K), or 94% as much. Of the heat in those grains, tunnelling aside, half is carried below 153 cm⁻¹ and nine tenths below 353, and the lowest three branches carry 29%. With the bulk crystal's tunnelling, the conductivity within such a grain is 0.95 W/(m K) along a, 3.04 along b and 0.64 along c. Tunnelling isn't calculated again for the mean values without four-phonon scattering, with one isotope of each element and in grains, but is held at 0.43 W/(m K).", "By the fitted force constants, the lowest optical mode at Γ is 58 cm⁻¹, moving the atoms mostly along a, with 93% of its kinetic energy on Cu; and the lowest mode of the waves that double the cell, at the zone-boundary point q = (0, 0, 1), is 35 cm⁻¹, with 55% of its kinetic energy on Cu, 30% on O and 15% on S. Under 40 cm⁻¹ the fit can be off by tens of cm⁻¹, and can hide a weak instability.", "At 300 K its phonons are strongly damped. Heat then also shifts their frequencies, which is left out, and can change the value by a third or more. The widths and the four-phonon share may be too high, and the conductivity too low, since the crystal has stiff bonds, with phonons up to 1181 cm⁻¹, and where such bonds swing, as in a molecular ion, this method can overstate four-phonon scattering.", "A separate calculation of its harmonic spectrum, by frozen waves, found no imaginary mode at its own wavevectors."]}, "run_times": {"this_property": ["Drawing of randomly displaced supercells: 2 s on 4 vCPUs (Intel Xeon).", "r²SCAN+rVV10 single point, 96 runs: from 9 s (56 atoms, 2×2×2 k-mesh) to 52 s (70 atoms, 2×2×2 k-mesh) on 16 vCPUs, summing to 28 min.", "r²SCAN+rVV10 single point, 8 runs (42 atoms, 2×2×2 k-mesh): 18 to 21 s each on 4 vCPUs (AMD EPYC), summing to 2.7 min.", "r²SCAN DFPT permittivity and Born charges with their ground state (14 atoms, 160 k-points, further k-points of its own for the field's response): 26 s on 16 vCPUs (AMD EPYC).", "phono3py and FourPhonon, phonon Boltzmann transport with three-phonon scattering and randomly sampled four-phonon processes, after a fit of force constants to given forces (14 atoms, 660 three-phonon q-points): 6.1 min on 16 vCPUs (Intel Xeon).", "Together these used 9.3 vCPU-hours."]}}